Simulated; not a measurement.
{"formula": "InS", "space_group": "P-6m2", "property": "Pockels effect", "method": {"name": "r²SCAN perturbation theory for χ⁽²⁾, the Raman tensors and the Born charges, and r²SCAN+rVV10 finite displacements for the vibrations at Γ, in a clamped cell at 0 K and at low optical frequency", "program": "The DFT code, with our own scripts for combining those by Veithen, Gonze and Ghosez's formula", "known_error": "In our tests on three crystals whose gaps in r²SCAN are under 1.5 eV, CdSe's r was 0.9 times the measured one, GaAs's 1.4 times, and CuCl's had the wrong sign."}, "notes": ["r is in Voigt's notation, with x along a and z along c. Symmetry gives the entries that aren't listed, and all change sign in the inverted crystal.", "Each largest value is over all polarisations of the light and directions of the field. The field's sense, which isn't given, is the one that makes r positive, and its parts' signs follow that.", "A field E changes the refractive index n by −n³rE/2.", "The remaining notes are on the crystal's structure and ground state.", "The gap in r²SCAN+rVV10 is typically 20 to 30% too narrow, by our tests."], "values": {"largest_r_pm_per_V": 2.77, "largest_n3r_pm_per_V": 45.4, "largest_n3r_over_the_permittivity_along_the_field_pm_per_V": 4.62, "of_the_largest_r": {"light_polarised": "along a", "field": "at θ = 90° from z and φ = 90° from x", "electrons_part_pm_per_V": 2.55, "ions_part_pm_per_V": 0.22, "clamped_permittivity_along_the_field": 9.84, "vibrations_that_give_most": [{"frequency_cm-1": 256, "part_pm_per_V": 0.15, "kinetic_energy": "78% on S and 22% on In"}, {"frequency_cm-1": 22, "part_pm_per_V": 0.13, "kinetic_energy": "79% on In and 21% on S"}, {"frequency_cm-1": 260, "part_pm_per_V": -0.06, "kinetic_energy": "79% on S and 21% on In"}]}, "r_pm_per_V": {"r22": 2.77}, "electrons_parts_pm_per_V": {"r22": 2.55}, "ions_parts_pm_per_V": {"r22": 0.22}, "refractive_indices_for_light_polarised": {"across c": 2.541, "along c": 2.415}}, "structure": {"cell": {"a": 3.869, "c": 16.24}, "sites": [["In", "2g", 0, 0, 0.0859], ["In", "2h", "1/3", "2/3", 0.4141], ["S", "2g", 0, 0, 0.3421], ["S", "2i", "2/3", "1/3", 0.1579]], "relaxed_in": "r²SCAN+rVV10", "starting_structure": "a guess, made by putting other elements into another crystal's structure, and relaxing or resizing it with learned potentials"}, "ground_state": {"method": "r²SCAN+rVV10", "program": "dft", "energy_above_hull_meV_per_atom": 14, "magnetic_order": "none"}, "notes_on_the_results": {"notes": ["The electrons' response keeps r²SCAN's own gap, which is about 1.2 eV on its k-mesh, though a mesh can miss the band edges. The cell is clamped, as above its acoustic resonances, so the part that a piezoelectric strain adds is left out.", "The product n³r is largest for about the same light and field as r.", "The ratio of n³r to the clamped permittivity along the field is largest for about the same light and field as r.", "The remaining notes are on the crystal's structure and ground state.", "The crystal lies 14 meV per atom above another structure of this formula, a measured one (COD 1540925) in space group Pnnm."]}, "run_times": {"this_property": ["r²SCAN DFPT Raman tensors and χ⁽²⁾ with their ground state (8 atoms, 72 k-points, 1,024-point k-mesh for the density and further k-points of its own for the field's response): 6.3 min on 16 vCPUs (Intel Xeon).", "r²SCAN+rVV10 finite-difference Γ-point phonons with their ground state (8 atoms, 128 k-points): 14 s on 16 vCPUs (AMD EPYC).", "r²SCAN DFPT permittivity and Born charges with their ground state (8 atoms, 128 k-points, 784-point k-mesh for the density and further k-points of its own for the field's response): 63 s on 16 vCPUs (Intel Xeon).", "Together these used 2.0 vCPU-hours."]}}